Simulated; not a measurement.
{"material": "Fm-3m YSb(100) on Fm-3m GdSb(100)", "family": "joints between two conductors", "design": {"substrate": "GdSb", "film": "YSb", "fit": 1}, "method": "One abrupt interface between two stoichiometric slabs in vacuum, at 0 K, with the film strained to the substrate. Indices are on the axes of each space group's standard setting. Each crystal was relaxed beforehand in r²SCAN+rVV10 in VASP. The learned potential PET-MAD ranked its faces and endings, and with D3 chose the arrangement, and but for magnetic metals and some other magnets set the film's thinning and inner displacements and each slab's far face, which DFT holds as they are. r²SCAN+rVV10 in our DFT code (PAW, 480 eV, dipole correction) relaxed up to 6 Å on each side of the interface, and the same atoms of each slab alone, for up to three pairs of endings. The values are those of the pair with the highest work of separation less the cost of its two cuts, which is the potential's less what the bare slabs gain in DFT.", "check_against_measurements": {"summary": "The works were compared with published values for 30 pairs. The 6 pairs of solid elements, whose values rest on estimated surface energies, were 0.27 J/m² off (root mean square), but the 24 of a metal on a carbide, nitride or boride, mostly measured as liquid drops and then raised by 28% (the median by which the solid metals' calculated surface energies exceed their liquids' measured surface tensions), were 1.3 J/m² too high on average, and their differences hardly beat predicting none (1.15 against 1.26 J/m²). The work functions of 41 faces, nearly all of elements, were 0.31 eV off, and 0.11 eV too low on average. Works between other compounds, and the distance, are unchecked. About a fifth of the library was added after this comparison: most of its magnets, ordered alloys and semimetals, every crystal of over 24 atoms, and those with Pr, Nd or a noble gas.", "properties": {"work of separation": {"bar": "missed, with an error in a change of 1.18 J/m², against a bar of 0.45 and 1.44 for predicting no change", "least_change_taken_as_resolved": "1.45 J/m²"}, "contact potential": {"bar": "missed, with an error in a change of 0.41 eV, against a bar of 0.30 and 0.82 for predicting no change", "least_change_taken_as_resolved": "0.45 eV"}}}, "known_limit": "Where our DFT code holds a lanthanide's 4f shell in the core, it uses pslibrary's PAW files with an added f projector. That projector was set by agreement with VASP, so a repeat in VASP isn't wholly independent.", "warnings": ["The 4f electrons of Gd are held in the core, as for a trivalent atom, by pslibrary's PAW files with an added f projector that was set by agreement with VASP.", "Nothing tests how far the two crystals would react in time, or whether this interface could be grown. Other faces, endings or oxygen contents can give very different values."], "caution": "Some of these results are doubtful; see the notes after them.", "substrate": {"formula": "GdSb", "space_group": "Fm-3m", "lattice_lengths_A": [6.228, 6.228, 6.228], "face": "(100)", "cells_in_the_ending": 1, "outer_planes_before_relaxing": "GdSb, GdSb at 3.1 Å", "on_the_relaxed_bare_face": "each element's outermost atom lies at a depth of 0.0 Å for Sb and 0.2 Å for Gd", "bare_work_function_eV": 4.09}, "film": {"formula": "YSb", "space_group": "Fm-3m", "lattice_lengths_A": [6.192, 6.192, 6.192], "face": "(100)", "cells_in_the_ending": 1, "outer_planes_before_relaxing": "YSb, YSb at 3.1 Å", "on_the_relaxed_bare_face": "each element's outermost atom lies at a depth of 0.0 Å for Sb and 0.2 Å for Y", "note": "The lattice lengths are the unstrained crystal's, and the bare levels the strained film's.", "bare_work_function_eV": 4.08}, "fit": "1 cell of YSb(100) on 1 of GdSb(100), with [01-1] along [011], in 19.4 Å² and 16 atoms; the film is strained by +0.6% and +0.6% in the plane and +0.1% along its normal", "values": {"work_of_separation_J_per_m2": 1.5, "shortest_distance_across_A": 3.1, "contact_potential_eV": -0.02}, "standard_errors": {}, "definitions": {"work_of_separation_J_per_m2": "The energy to part the interface into two relaxed slabs, with the film still strained.", "shortest_distance_across_A": "The shortest distance between an atom of the substrate and one of the film.", "contact_potential_eV": "The film's work function less the substrate's, on the bare faces that join."}, "search": ["the learned potential PET-MAD, with D3's dispersion, relaxed 32 placings, and has a work of separation of 1.49 J/m² for this one", "GdSb ends, before relaxing and in one cell of its face, in GdSb, GdSb at 3.1 Å", "YSb ends, before relaxing and in one cell of its face, in YSb, YSb at 3.1 Å", "the potential has no spin, and was given Y in place of Gd"], "other_endings": [], "bonding": "shortest distance across 3.10 Å (Y–Sb, the film's atom first); contacts within 1.17 times their covalent radii and 0.7 Å of both atoms' shortest: Y–Sb 5.2 per nm² at 3.10 Å, Sb–Gd 5.2 per nm² at 3.11 Å", "structure": {"cell_A": [[4.404, 0.0, 0.0], [0.0, 4.404, 0.0], [0.0, 0.0, 35.84]], "symbols": "Gd Sb Gd Sb Gd Sb Gd Sb Y Sb Y Sb Y Sb Y Sb", "substrate_atoms": 8, "positions_from_the_learned_potential_A": [[2.2, 2.21, 7.28], [4.4, 0.01, 7.04], [0.0, 0.01, 10.19], [2.2, 2.21, 10.27], [2.2, 2.2, 13.33], [4.4, 4.4, 13.29], [4.4, 4.4, 16.37], [2.2, 2.2, 16.4], [0.01, 4.38, 28.56], [2.21, 2.18, 28.8], [2.21, 2.18, 25.65], [0.01, 4.38, 25.57], [0.0, 4.39, 22.51], [2.2, 2.19, 22.56], [2.21, 2.19, 19.47], [0.0, 4.4, 19.45]], "relaxed_positions_A": [[2.2, 2.21, 7.28], [4.4, 0.01, 7.04], [0.0, 0.01, 10.19], [2.2, 2.21, 10.27], [2.2, 2.2, 13.36], [4.4, 4.41, 13.32], [4.4, 4.4, 16.44], [2.2, 2.2, 16.46], [-0.0, 4.4, 28.69], [2.2, 2.19, 28.93], [2.21, 2.19, 25.78], [0.0, 4.4, 25.7], [0.0, 4.4, 22.62], [2.2, 2.2, 22.66], [2.2, 2.2, 19.56], [0.0, 4.4, 19.54]], "largest_force_eV_per_A": 0.008}, "notes_on_the_results": {"warnings": ["GdSb has few states at its Fermi level, which its faces, strain or doping can therefore move, and it's calculated without spin–orbit coupling.", "YSb has few states at its Fermi level, which its faces, strain or doping can therefore move, and it's calculated without spin–orbit coupling."]}, "run_times": ["structure search with the learned potential PET-MAD and D3 (16 atoms): 53 s on 16 vCPUs (AMD EPYC).", "r²SCAN+rVV10 relaxation of a slab in our DFT code, 2 runs (8 to 16 atoms): 17 to 45 s each on 16 vCPUs (AMD EPYC).", "r²SCAN+rVV10 single point of a slab in our DFT code, 2 runs (8 to 16 atoms): 29 to 58 s each on 16 vCPUs (AMD EPYC).", "r²SCAN+rVV10 relaxation of a slab in our DFT code (8 atoms): 10 s on 16 vCPUs (AMD EPYC).", "r²SCAN+rVV10 single point of a slab in our DFT code (8 atoms): 17 s on 16 vCPUs (AMD EPYC)."]}